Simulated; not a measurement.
{"formula": "Nd3CoAlS7", "space_group": "P6_3", "property": "spontaneous polarisation and its reversal", "method": {"name": "r²SCAN, by the Berry phase along a path from a relaxed non-polar structure, at 0 K", "program": "Our DFT code, with our own scripts for that structure, the path, the branch and the barrier", "known_error": "The error of these figures isn't known, since our tests against measurement counted no such run."}, "notes": ["Of six far references that were found, DFT was given only the two that a learned potential, PET-OMat, chose after relaxing each itself. No value here is the potential's.", "References were sought only in the cell of the crystal's magnetic order. An antipolar order that needs a larger cell wasn't tried, and could lie far lower, even below the crystal.", "The search can miss a real ferroelectric, as in our tests it did NaNO₂, which reverses by turning its groups.", "The remaining notes are on the crystal's structure and ground state.", "Nd is calculated as trivalent, with its 4f electrons held in the core, so their moment and levels are left out. Its PAW file is pslibrary's, regenerated with an added f projector that was set by agreement with VASP.", "r²SCAN can choose the wrong magnetic order, or give one to a crystal that really has none."], "caution": "Some of these results are doubtful; see the notes after them.", "values": {"spontaneous_polarisation_μC_per_cm2": null, "switching_barrier_upper_bound_meV_per_atom": null, "polar_well_depth_upper_bound_meV_per_atom": null, "ideal_switching_field_upper_bound_MV_per_cm": null}, "structure": {"cell": {"a": 9.903, "c": 6.196}, "sites": [["Nd", "6c", 0.153, 0.3765, 0], ["Co", "2a", 0, 0, 0.3145], ["Al", "2b", "1/3", "2/3", 0.4237], ["S", "2b", "1/3", "2/3", 0.7826], ["S", "6c", 0.0961, 0.23, 0.5806], ["S", "6c", 0.095, 0.5719, 0.278]], "relaxed_in": "r²SCAN", "starting_structure": "a calculated one from the Materials Project"}, "ground_state": {"method": "r²SCAN", "program": "our DFT code", "energy_above_hull_meV_per_atom": 12, "magnetic_order_without_4f_moments": "antiferromagnetic", "kind_of_order_is_decided_in_this_method": false}, "notes_on_the_results": {"notes": ["This run failed a check, so its figures are only in these notes, as calculated, and aren't given as values. The route that was found is so long and so high that it says little of the crystal's own polarisation.", "The polarisation came out as 33.2 μC/cm², along −c. The polarisation is the change from the reference, a non-polar structure halfway to the reversed crystal, on the one branch that the Berry phase follows over 11 points of a path from there to the crystal, which are interpolated and not relaxed. It is the charge that this route carries, and one that moves other atoms, or turns whole molecules, can give another size or the opposite sign.", "Relaxed with its symmetry held, the reference has space group P-1, and came out 204 meV per atom above the crystal.", "With its own axes and origin, it has a = 6.423 Å, b = 9.558 Å, c = 9.7 Å, alpha = 62.11°, beta = 88.84° and gamma = 84.93°, with Nd at 2i (0.1822, 0.7932, 0.8001), Nd at 2i (0.296, 0.368, 0.812), Nd at 2i (0.2972, 0.816, 0.3979), Co at 1a (0, 0, 0), Co at 1d (0.5, 0, 0), Al at 2i (0.2477, 0.4456, 0.2149), S at 1b (0, 0, 0.5), S at 1c (0, 0.5, 0), S at 1e (0.5, 0.5, 0), S at 1h (0.5, 0.5, 0.5), S at 2i (0.0273, 0.6139, 0.6231), S at 2i (0.2174, 0.1022, 0.1104), S at 2i (0.2493, 0.7243, 0.1408), S at 2i (0.284, 0.0944, 0.7747) and S at 2i (0.456, 0.2172, 0.3575).", "From the reference to the crystal, the crystal's sites move along the polarisation by Nd +0.32, Co −0.08, Al +0.79, S1 +0.06, S2 −0.18 and S3 +0.16 Å, measured from the mean of the S atoms. The largest shift in any direction is 1.55 Å, of Al.", "Barrier to reversal: 204 meV per atom, since the reference is the top of the path. Another route could be easier.", "Ideal switching field: 119 MV/cm, from the path's steepest slope of the energy against the polarisation, with the whole crystal turning over at once. Real crystals switch at far lower fields, by moving the walls between domains, if they don't break down first.", "The path has a gap at every point that was calculated, and the reference's is 0.49 eV.", "The search found only far references, which take a large shear, or a shift of over 1.2 Å for some atom or 0.56 Å as a root mean square. A real crystal may well not switch by so long a route.", "The remaining notes are on the crystal's structure and ground state.", "In its magnetic order, a distortion shifts atoms by up to 0.02 Å, which is averaged out in the structure that is given.", "Without a U, the gap in r²SCAN of a compound with moments on an open d shell can be several times too narrow."]}, "run_times": {"this_property": ["The learned potential PET-OMat, screening of polarisation-switching paths (48 atoms, 6 paths): 92 s on 4 vCPUs (AMD EPYC).", "Our DFT code, r²SCAN relaxation, 5 runs (48 atoms, spin-polarised): from 51 s (24 k-points, 2 steps) to 2.2 min (24 k-points, 15 steps) on 16 vCPUs (AMD EPYC), summing to 8.6 min.", "Our DFT code, r²SCAN single point, 2 runs (48 atoms, spin-polarised): 42 s (36 k-points) and 1.9 min (40 k-points) on 16 vCPUs (AMD EPYC).", "Our DFT code, r²SCAN single point with band energies, 2 runs (48 atoms, 40 k-points, spin-polarised): 2.4 min (bands at 14 k-points) and 4.3 min (bands at 82 k-points) on 16 vCPUs (AMD EPYC).", "Our DFT code, r²SCAN single point with Berry-phase polarisation, 11 runs (48 atoms, 24 k-points, spin-polarised): 54 s to 1.8 min each on 16 vCPUs (AMD EPYC), summing to 15 min.", "Together these used 8.8 vCPU-hours."]}}